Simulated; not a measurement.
{"formula": "FeRh4Ga5", "space_group": "P4/mmm", "property": "magnetocrystalline anisotropy and orbital moments", "method": {"name": "r²SCAN with spin–orbit coupling, in the projected form, by second variation, summed by tetrahedra", "program": "dft", "known_error": "On 20 ferromagnetic metals in our tests, given their measured structures and orders, it had the measured easy direction for 16 and the anisotropy constant within a factor of two for 10, but another order can reverse its sign. r²SCAN has no unique form for spins that can tilt. On 60 random magnets with small cells, in the DFT code but with smearing, older PAW data and coarser k-meshes, the spin–orbit part in its multicollinear form, which we trust less, differed from the projected form's by a median of 21%, and had the other sign for 6. In the projected form, second variation came within 10% of self-consistent runs for 56 of the 58 of those that had both."}, "notes": ["These values belong to the calculated collinear order, which may well not be the real one, and another order would have others.", "In the calculated order, spins are opposed in half of the Fe–Fe pairs at 2.97 Å and in all at 4.20 Å. The real crystal's pattern can be another.", "The anisotropy is for 0 K, and includes the dipolar energy. We haven't tested the orbital moments against measurements.", "An element's sites are numbered as they come in the structure.", "The remaining notes are on the crystal's structure and ground state.", "r²SCAN puts the magnetic metals Cr, Fe and Co too low in energy beside many of their compounds, so one that has been made can seem unstable, most of all where that element is among its competing phases.", "r²SCAN can give a metal moments that are too large, or that the real one lacks, and can choose the wrong order."], "caution": "The crystal's structure or ground state is in some doubt; see the notes after the results.", "values": {"anisotropy_constant_MJ_per_m3": 0.093, "anisotropy_energy_meV_per_magnetic_atom": 0.078, "easy_axis": "c", "hard_axis": "b", "direction_is_clear_of_the_k_point_error": true, "orbital_moments_μB": {"spins along c": {"Fe": 0.061, "Rh1": 0.005}, "spins along a": {"Fe": 0.057, "Rh1": 0.001}}}, "structure": {"cell": {"a": 2.973, "c": 15.145}, "sites": [["Fe", "1a", 0, 0, 0], ["Rh", "2g", 0, 0, 0.1999], ["Rh", "2g", 0, 0, 0.4003], ["Ga", "1d", 0.5, 0.5, 0.5], ["Ga", "2h", 0.5, 0.5, 0.097], ["Ga", "2h", 0.5, 0.5, 0.2985]], "relaxed_in": "r²SCAN", "starting_structure": "a calculated one from the Alexandria database"}, "ground_state": {"method": "r²SCAN", "program": "dft", "energy_above_hull_meV_per_atom": 44, "magnetic_order": "antiferromagnetic"}, "notes_on_the_results": {"notes": ["Spin–orbit coupling is added to the collinear state by second variation. In r²SCAN the spin moments within atomic spheres are Fe ±2.43 μB.", "The easiest direction is c. Spins along a cost 0.078 meV per magnetic atom more, and along b, the hardest, 0.388. The barrier between the first two is K = 0.093 MJ/m³, to within about 0.014 from the k-points and how they are summed. The order has less symmetry than the crystal, and this is for the domain whose spins are reversed by the shortest step along b and kept by that along a.", "In meV per magnetic atom, the energy along a less that along c is made of +0.103 from spin–orbit coupling in second variation with smearing, −0.005 from removing the smearing and −0.020 from the dipolar fields between the atoms (without a sample's shape). Half the change in each element's spin–orbit energy is Fe −0.004, Rh +0.141, Ga −0.029. That splits what two elements cause together equally between them, and would add up to the first part if second order were exact.", "Orbital moments are means over a site's atoms, projected on orthogonalised (Löwdin) atomic orbitals, in second variation, and positive where parallel to the atom's spin.", "The dipolar part is summed over the spin density of the run without spin–orbit coupling. It leaves out each atom's field on itself, taking an atom to be all the points that lie nearest to it. With touching spheres as the atoms, it would be −0.017 meV per magnetic atom, in place of −0.020.", "In its projected form, r²SCAN sees the spin density only along the direction that is being tested, so a tilt of the spins away from that direction has no exchange field.", "The finest k-mesh has 1,600 points. The directions' energies are summed on it by tetrahedra, which have no smearing but converge more slowly with the k-mesh. The density, the spin and orbital moments and the elements' shares have a Gaussian smearing of 0.1 eV. The PAW data and the cutoff, of 561 eV, are the defaults of the DFT code.", "The remaining notes are on the crystal's structure and ground state.", "In its magnetic order, a distortion strains the crystal by up to 0.4%, which is averaged out in the structure that is given."]}, "run_times": {"this_property": ["r²SCAN single point (20 atoms, 200 k-points, spin-polarised): 19 s on 16 vCPUs (Intel Xeon).", "NumPy and SciPy, dipolar sum over the spin density: 6 s on 16 vCPUs (Intel Xeon).", "r²SCAN single point with force-theorem magnetic anisotropy, continued from the converged state (20 atoms, 200 k-points, 1,600-point k-mesh for the non-self-consistent bands, spin-polarised): 5.3 min on 16 vCPUs (Intel Xeon).", "Together these used 91 vCPU-minutes."]}}